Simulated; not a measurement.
{"formula": "BaIrO3", "space_group": "Pm-3m", "property": "the elastic constants, and the bulk, shear and Young's moduli, in a hybrid", "method": {"name": "small strains in a hybrid, starting from the crystal as relaxed in r²SCANh", "program": "dft", "run_in": "r²SCANh", "as_run": ["There are no elastic constants in r²SCANh. It has moments and next to no gap there, and r²SCAN doesn't end in one state on the two k-meshes, so it can't correct for the coarse one."], "in_general": "The crystal is strained slightly along each independent direction, in the hybrid that relaxed it and its own magnetic order. Each cell's atoms are relaxed on a coarse k-mesh, and r²SCAN's change of stress on a fine one corrects for that, except in a magnetic or correlated insulator, or where a strain nearly closes r²SCAN's gap. The moduli are Hill's means at 0 K. The DFT code relaxes the crystal and each strained cell's atoms, and gives the stresses. Our own scripts combine them and fit the constants."}, "structure": {"cell": {"a": 4.015}, "sites": [["Ba", "1a", 0, 0, 0], ["Ir", "1b", 0.5, 0.5, 0.5], ["O", "3c", 0, 0.5, 0.5]], "relaxed_in": "r²SCANh", "starting_structure": "a calculated one from the Materials Project"}, "values": {"bulk_modulus_in_GPa": null, "shear_modulus_in_GPa": null, "Young's_modulus_in_GPa": null}, "notes_on_the_results": {"notes": ["There are no elastic constants in r²SCANh. It has moments and next to no gap there, and r²SCAN doesn't end in one state on the two k-meshes, so it can't correct for the coarse one."]}}